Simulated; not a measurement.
{"subject": "Diffusion of one Ga adatom on V(110)", "series": ["Adatoms on V(110), in which the adatom changes", "Ga adatoms on metals' bcc (110) faces, in which the substrate's metal changes"], "substrate": "The cell has V₆₄ and one adatom, in 10.25 × 10.25 Å at 109°, and is 21.7 Å high. It was cut from the bcc crystal (a = 2.959 Å in PBEsol), with close-packed rows along x, and its lowest 32 atoms are held. The clean slab was relaxed in each semilocal method, also from one random shake, which found nothing lower by over 0.02 eV. No other reconstruction was tried, whatever the real face does.", "method": {"PBEsol": "Plane-wave PAW in the DFT code, with a cutoff of 420 eV (the middle of a smooth one), 3 × 3 k-points centred on Γ, Gaussian smearing of 0.15 eV extrapolated to zero, and a dipole correction. Sites and saddles were run without spin, unless a test of each found a lower magnetic state. Each site and saddle is converged to 0.03 eV/Å on DFT's own forces, and each saddle's DFT curvature along its path is negative or nearly zero, unless a doubt says otherwise. Forces had an SCF tolerance of 1e-6 eV an atom, which is looser than the default. Each energy had the default, and the program's search for lower electronic states. In a magnetic slab that search keeps the order of the slab's moments.", "r²SCAN+rVV10": "Converged in the same way at its own lattice constant (+0.6%), with a cutoff of 450 eV. Its points began at PBEsol's, and it had no search of its own for other sites or paths.", "RPBE": "Converged in the same way at its own lattice constant (+2.1%), with a cutoff of 420 eV. Its points began at PBEsol's, and it had no search of its own for other sites or paths.", "search": "The learned potential PET-OMat-S v1.0.0 and then PET-OMAD-S v1.0.0, corrected to this case's 19 PBEsol points, proposed the structures. From 6 unlike places it found 1 site and traced 2 paths between sites, and 6 exchanges with one surface atom, of which DFT followed the lowest if it came within about 0.6 eV of the hops. Every energy here is DFT's, but which sites a saddle joins, and the stability of each point in other directions, rest on that corrected potential. An exchange that DFT didn't follow can still end far below the adatom's lowest site.", "left_out": "The energies have no zero-point or thermal part, and no spin–orbit coupling. The cell is neutral, and the surface has no defects but those named."}, "known_errors": ["Against 87 measured barriers on flat faces, mostly of metals, r²SCAN+rVV10's median error is 26% (0.08 eV), more often too high than too low, which misses our mark of 20%. Between cases that share an adatom or a substrate and differ by over 0.1 eV, it has the right order in 169 of 186 pairs, with a mean error of 47% of the mean difference. The measurements have errors too, and those of different laboratories sometimes differ severalfold. On the 67 that all three have, the median errors are 25% in r²SCAN+rVV10, 26% in PBEsol and 19% in RPBE.", "Against 26 measured adsorption energies of metal atoms, nearly all on metals, r²SCAN+rVV10's median error is 26% (0.53 eV; always guessing the measured median gives 15%), and it binds too strongly in 21. That misses our mark of 10%.", "A harder search from other starts, begun on another potential, was made for 24 random cases of this sort. It changed none of 31 barriers by over 0.03 eV, and 2 more had a value in only one of the searches. Rearranged structures are only met by chance, and it met one over 0.1 eV below the usual search's lowest in 1 of those cases. In one its lowest site was 1.6 eV (20%) higher.", "In 15 random cases on flat metals, two more layers with a finer k-mesh and more vacuum changed barriers by a mean of 0.01 eV (2% of their mean size) and at most 0.03 eV, and adsorption energies by a mean of 0.04 eV (1% or less of their mean size) and at most 0.14 eV. In 1 case the larger cell gave no barrier. In one more the two cells' lowest sites were unlike structures, 2.8 eV apart.", "In 11 random cases on flat metals, a wider cell changed barriers by a mean of 0.01 eV (3% of their mean size) and at most 0.07 eV, and adsorption energies by a mean of 0.04 eV (1% of their mean size) and at most 0.11 eV. In one more the two cells' lowest sites were unlike structures, 1.1 eV apart."], "meanings": "An adsorption energy is from the clean slab and the free atom, and is negative where the atom binds. A barrier for hopping is the highest saddle on the lowest route that was found from the adatom's lowest site to a copy of it, less that site's energy. A structure counts as rearranged, and not as a site, if an atom of the slab has left its place, or if the adatom lies over 2 Å below where it would touch the slab from above (by covalent radii).", "doubts": ["Some of these results are doubtful; see the notes after them."], "energies_eV": {"barrier for hopping, in the easiest direction": {"PBEsol": 0.079, "r²SCAN+rVV10": 0.102, "RPBE": 0.075}, "adsorption energy": {"PBEsol": -3.476, "r²SCAN+rVV10": -3.371, "RPBE": -2.765}}, "agreement_between_methods": ["The barrier for hopping spans 0.027 eV among these 3 methods, or 32% of their mean size.", "The adsorption energy spans 0.711 eV among these 3 methods, or 22% of their mean size.", "They agree on the sign of each energy that more than one of them gives."], "rates_per_second": {"about": "At 25, 100, 250 and 400 °C, for crossing one copy of that saddle from the site that its barrier counts from, by transition-state theory with no tunnelling or recrossing. Every method takes PBEsol's prefactors, which treat the adatom alone, on a held slab, as a quantum harmonic oscillator. The prefactors haven't been checked against measurements, and an error of 0.1 eV in a barrier changes a rate 49-fold at 25 °C and 5.6-fold at 400 °C.", "hopping, in the easiest direction": {"prefactor": "1.5e12, 1.5e12, 1.5e12, 1.5e12 (from vibrations of 1.4, 3.1 and 4.8 THz at the site, and 2.7 and 4.8 THz across the saddle)", "note": "The barrier is under 3 kT from 25 °C in RPBE, and from 100 °C in PBEsol, and from 250 °C in r²SCAN+rVV10. The motion is then no longer by separate hops, and the rate is only a scale.", "PBEsol": "7.2e10, 1.3e11, 2.7e11, 4.0e11", "r²SCAN+rVV10": "2.9e10, 6.5e10, 1.6e11, 2.7e11", "RPBE": "8.4e10, 1.5e11, 2.9e11, 4.2e11", "fastest_over_slowest": "2.9, 2.3, 1.8, 1.6"}}, "routes_in_PBEsol": {"barrier for hopping, in the easiest direction": "Routes of this height span the whole plane. On the corrected potential one of them has 1 move, of 2.6 Å, and advances by (0.8, -2.4) Å."}, "sites_and_saddles_in_PBEsol": {"lowest site": {"place": "a long bridge (the lattice's own site)", "nearest_neighbours_A": "2 V at 2.48, 1 V at 2.78, 1 V at 2.81", "height_over_the_clean_slab's_outermost_atom_A": 1.9, "most_displaced_atom_of_the_slab": "V, by 0.08 Å", "adatom's_Bader_charge_e": -0.28, "adatom's_Hirshfeld_moment_muB": 0.0, "change_in_the_work_function_eV": -0.2, "atoms_around_the_adatom_A": "Ga 0.00 0.00 0.00; V 0.87 1.28 -1.94; V -0.91 -1.25 -1.94; V 1.70 -1.20 -1.84; V -1.73 1.22 -1.84; V -0.02 0.01 -3.86; V 3.39 1.20 -1.86; V 0.00 -3.60 -1.86; V -0.04 3.63 -1.86; V -3.43 -1.17 -1.86"}, "saddle of the hop": {"energy_over_the_lowest_site_eV": 0.079, "place": "a short bridge", "nearest_neighbours_A": "1 V at 2.47, 1 V at 2.48", "height_over_the_clean_slab's_outermost_atom_A": 1.93, "most_displaced_atom_of_the_slab": "V, by 0.18 Å", "adatom's_Bader_charge_e": -0.26, "adatom's_Hirshfeld_moment_muB": 0.0, "change_in_the_work_function_eV": -0.22, "adatom's_rough_share_of_the_motion_along_the_path": 0.96, "atoms_around_the_adatom_A": "Ga 0.00 0.00 0.00; V -0.53 1.31 -2.03; V 0.54 -1.32 -2.02; V -2.05 -1.15 -1.83; V 2.07 1.14 -1.83; V -3.03 1.21 -1.88; V 3.05 -1.23 -1.88; V -1.29 -0.01 -3.90; V 1.31 0.00 -3.90"}}, "clean_surface": {"work_function_eV": {"PBEsol": 4.88, "r²SCAN+rVV10": 4.93, "RPBE": 4.61}, "top_layer's_d_band_centre_from_the_Fermi_level_eV": {"PBEsol": {"V": 0.76}}, "largest_Hirshfeld_moment_of_an_atom_muB": {"PBEsol": 0.0, "r²SCAN+rVV10": 1.69, "RPBE": 0.61}}, "free_atom": {"moment_muB": {"PBEsol": 1.0, "r²SCAN+rVV10": 1.0, "RPBE": 1.0}}, "notes_on_the_results": {"doubts": ["The clean slab is magnetic in r²SCAN+rVV10 (up to 1.69 μB on an atom) and RPBE (up to 0.61 μB on an atom), but not in PBEsol. That magnetism may be an error of the functional, which its values then carry."]}, "run_times": ["r²SCAN+rVV10 relaxation of a bulk metal in the DFT code (1 atoms): 10 s on 8 vCPUs (AMD EPYC).", "r²SCAN+rVV10 relaxation of a clean slab (64 atoms): 3,314 s on 16 vCPUs (AMD EPYC).", "PBEsol relaxation of a bulk metal in the DFT code (1 atoms): 11 s on 8 vCPUs (AMD EPYC).", "PBEsol relaxation of a clean slab, 2 runs (64 atoms): 143 to 254 s each on 16 vCPUs (AMD EPYC).", "search for sites and paths on the learned potential PET-OMat-S v1.0.0 (65 atoms): 175 s on 8 vCPUs (Intel Xeon).", "PBEsol single points that steer the search in the DFT code, 2 runs (65 atoms): 12 to 18 s each on one H100.", "search for sites and paths on the learned potential PET-OMAD-S v1.0.0, corrected to the DFT points so far, 2 runs (65 atoms): 139 to 348 s each on 8 vCPUs (AMD EPYC, Intel Xeon).", "PBEsol points that settle a minimum, and its search for lower states, in the DFT code (65 atoms): 45 s on one H100.", "PBEsol points that settle a saddle, and its search for lower states, in the DFT code, 2 runs (65 atoms): 33 to 44 s each on one H100.", "PBEsol single point of a clean slab, with the search for lower states, in the DFT code (64 atoms): 211 s on 16 vCPUs (AMD EPYC).", "PBEsol states of a free atom in the DFT code (1 atoms): 41 s on 8 vCPUs (AMD EPYC).", "PBEsol single points for the adatom's vibrations in the DFT code, 2 runs (65 atoms): 18 to 19 s each on one H100.", "r²SCAN+rVV10 single point of a clean slab, with the search for lower states, in the DFT code (64 atoms): 367 s on 16 vCPUs (AMD EPYC).", "r²SCAN+rVV10 states of a free atom in the DFT code (1 atoms): 423 s on 8 vCPUs (Intel Xeon).", "r²SCAN+rVV10 points that settle a minimum, and its search for lower states, in the DFT code (65 atoms): 45 s on one H100.", "r²SCAN+rVV10 points that settle a saddle, and its search for lower states, in the DFT code (65 atoms): 52 s on one H100.", "RPBE relaxation of a bulk metal in the DFT code (1 atoms): 10 s on 8 vCPUs (AMD EPYC).", "RPBE relaxation of a clean slab, 2 runs (64 atoms): 353 to 383 s each on 16 vCPUs (AMD EPYC).", "RPBE single point of a clean slab, with the search for lower states, in the DFT code (64 atoms): 347 s on 16 vCPUs (AMD EPYC).", "RPBE states of a free atom in the DFT code (1 atoms): 42 s on 8 vCPUs (AMD EPYC).", "RPBE points that settle a minimum, and its search for lower states, in the DFT code (65 atoms): 44 s on one H100.", "RPBE points that settle a saddle, and its search for lower states, in the DFT code (65 atoms): 69 s on one H100."]}